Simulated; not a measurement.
{"formula": "Sr2Mg4AgAu3", "space_group": "P-4m2", "property": "Mössbauer parameters", "of": {"nucleus": "197Au"}, "method": {"name": "r²SCAN", "program": "dft", "known_error": "Those of linear gold(I) were 11 to 38% too small, and those of square-planar gold(III) up to 1.9 mm/s off, most of all where the measured one is near zero."}, "notes": ["Spin–orbit coupling is left out, which can move the gradients at and beside Au. In our tests it moved some heavy elements' by next to nothing, and Bi's in Bi₂Se₃ by over half.", "The line was fitted to shifts from −1.47 to +2.45 mm/s, so one outside that range may be further off."], "values": {"sites": {"Au1": {"isomer_shift_mm_per_s": null, "quadrupole_splitting_mm_per_s": 1.03, "Vzz_1e21_V_per_m2": 9.73, "asymmetry": 0, "Vzz_axis": "along c"}, "Au2": {"isomer_shift_mm_per_s": null, "quadrupole_splitting_mm_per_s": -0.51, "Vzz_1e21_V_per_m2": -4.76, "asymmetry": 0.07, "Vzz_axis": "along c (towards a neighbouring Mg)"}}}, "structure": {"cell": {"a": 4.701, "c": 10.888}, "sites": [["Sr", "2g", 0, 0.5, 0.2598], ["Mg", "1a", 0, 0, 0], ["Mg", "1b", 0.5, 0.5, 0], ["Mg", "2g", 0, 0.5, 0.6215], ["Ag", "1c", 0.5, 0.5, 0.5], ["Au", "1d", 0, 0, 0.5], ["Au", "2g", 0, 0.5, 0.8666]], "relaxed_in": "r²SCAN", "starting_structure": "a calculated one from the Alexandria database"}, "ground_state": {"method": "r²SCAN", "program": "dft", "energy_above_hull_meV_per_atom": 46, "magnetic_order": "none"}, "notes_on_the_results": {"notes": ["The parameters are for atoms at rest. Velocities are for the γ ray of 77.3 keV. The splitting has the sign of eQVzz, for the ground level's tabulated quadrupole moment Q of +547 mb (Stone, IAEA, INDC(NDS)-0833, 2021). A site's number counts its element's sites in the structure's order.", "At Au1 the isomer shift comes out as +5.74 mm/s.", "At Au2 the isomer shift comes out as +6.19 mm/s.", "By Löwdin's projections in the DFT code, Au1's d orbitals hold 9.80 electrons, and dxy + dx²−y² − (dxz + dyz)/2 − dz² is +0.01, with z along the axis of Vzz; Au2's d orbitals hold 9.81 electrons, and dxy + dx²−y² − (dxz + dyz)/2 − dz² is 0.00, with z along the axis of Vzz. These counts move charge from anions to cations, so they compare only between sites with like neighbours, and to about 0.03 electron. A positive imbalance makes Vzz more positive, but uneven p orbitals, which aren't counted, often outweigh it.", "The isomer shift is against a source in Pt, from the density at the nucleus by a straight line that is fitted to the measured shifts of 12 sites. It misses those by nearly a fifth of their range, so the shift isn't given as a value."]}, "run_times": {"this_property": ["r²SCAN single point with electric field gradients (10 atoms, 1,620 k-points): 2.8 min on 4 vCPUs (Intel Xeon).", "r²SCAN single point with electric field gradients on a coarser k-mesh as a check (10 atoms, 768 k-points): 2.6 min on 4 vCPUs (Intel Xeon).", "r²SCAN single point (10 atoms, 384 k-points): 37 s on 4 vCPUs (AMD EPYC).", "Together these used 24 vCPU-minutes."]}}